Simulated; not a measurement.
{"formula": "La3Cu2Zn3", "space_group": "Cmcm", "property": "electric field gradients and quadrupole couplings", "method": {"name": "r²SCAN", "program": "dft", "known_error": "In our tests on 74 crystals, 83 quadrupole couplings of various elements lay typically 10% from the measured ones, and within 25% four times in five, though small ones can be far off."}, "notes": ["The gradients are for atoms at rest. Vzz is the tensor's principal value of largest size. A coupling is the size of eQVzz/h, for the isotope's tabulated quadrupole moment Q (Stone, IAEA, INDC(NDS)-0833, 2021). A site's number counts its element's sites in the structure's order."], "caution": "Some of these results are doubtful; see the notes after them.", "values": {"sites": {"La1": {"Vzz_1e21_V_per_m2": 6.84, "asymmetry": 0.69, "isotope": "139La", "quadrupole_coupling_size_MHz": 34.1, "highest_NQR_line_MHz": 6.93}, "La2": {"Vzz_1e21_V_per_m2": -4.49, "asymmetry": 0.57, "isotope": "139La", "quadrupole_coupling_size_MHz": 22.4, "highest_NQR_line_MHz": 4.63}, "Cu": {"Vzz_1e21_V_per_m2": 5.66, "asymmetry": 0.07, "Vzz_axis": "along b", "isotope": "63Cu", "quadrupole_coupling_size_MHz": 30.1, "highest_NQR_line_MHz": 15.1}, "Zn1": {"Vzz_1e21_V_per_m2": -5.27, "asymmetry": 0.89, "isotope": "67Zn", "quadrupole_coupling_size_MHz": 15.5, "highest_NQR_line_MHz": 4.19}, "Zn2": {"Vzz_1e21_V_per_m2": -2.32, "asymmetry": 0.9, "isotope": "67Zn", "quadrupole_coupling_size_MHz": 6.84, "highest_NQR_line_MHz": 1.84}}}, "structure": {"cell": {"a": 4.596, "b": 10.084, "c": 15.369}, "sites": [["La", "4c", 0, 0.0974, 0.25], ["La", "8f", 0, 0.4049, 0.1044], ["Cu", "8f", 0, 0.2984, 0.5982], ["Zn", "4c", 0, 0.7974, 0.25], ["Zn", "8f", 0, 0.1207, 0.0377]], "relaxed_in": "r²SCAN", "starting_structure": "a calculated one from the Alexandria database"}, "ground_state": {"method": "r²SCAN", "program": "dft", "energy_above_hull_meV_per_atom": 15, "magnetic_order": "none"}, "notes_on_the_results": {"notes": ["Among the atoms of Cu, Vzz lies along 2 different directions.", "By Löwdin's projections, Cu's d orbitals hold 9.73 electrons, and dxy + dx²−y² − (dxz + dyz)/2 − dz² is +0.01, with z along the axis of Vzz. These counts move charge from anions to cations, so they compare only between sites with like neighbours, and to about 0.03 electron. A positive imbalance makes Vzz more positive, but uneven p orbitals, which aren't counted, often outweigh it.", "At La1, La2, Zn1 and Zn2, a coarser mesh of k-points may change the gradient by up to a quarter, or by 0.04 × 10²¹ V/m² where it is small.", "Where the asymmetry is near 1, Vzz's sign and axis say little."]}, "run_times": {"this_property": ["r²SCAN single point with electric field gradients, 2 runs (16 atoms): 23 s (288 k-points) and 41 s (720 k-points) on 16 vCPUs (AMD EPYC).", "r²SCAN single point (16 atoms, 288 k-points): 32 s on 16 vCPUs (AMD EPYC).", "Together these used 26 vCPU-minutes."]}}